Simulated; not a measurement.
{"formula": "Li8CoN3", "space_group": "C2/m", "property": "refractive index and optical absorption", "method": {"name": "r²SCAN by independent particles, moved to HSE06's gap, without excitons, local fields, phonons or spin–orbit coupling", "program": "dft", "known_error": "We have no test on magnets, and in our tests on 54 other crystals with direct gaps over 1.2 eV, it missed the refractive index measured below the gap by 3% on average."}, "notes": ["HSE06 can open a false gap in a magnetic chalcogenide, pnictide or intermetallic compound of V, Cr, Fe, Co or Ni that is really a metal, or make a real gap far too wide: in one of our tests three times the measured one.", "The onsets share the error of HSE06's gap. In our tests on 44 magnetic insulators of 3d metals, HSE06 missed the measured gap, mostly an edge of absorption, by 0.7 eV on average, and was usually too wide.", "The remaining notes are on the crystal's structure and ground state.", "r²SCAN can choose the wrong magnetic order, or give one to a crystal that really has none."], "caution": "Some of these results are doubtful; see the notes after them.", "values": {"refractive_index_at_long_wavelengths": 2.49, "electronic_permittivity": 6.18, "refractive_index_at_589_nm": 2.81, "refractive_index_at_589_nm_by_polarisation": {"at 16° from c": 2.68, "at 24° from a": 2.77, "at 27° from b": 3.0}, "birefringence_at_long_wavelengths": 0.34, "birefringence_at_589_nm": 0.315, "abbe_number": null, "onset_of_direct_absorption_at_1_per_μm_eV": 1.49, "onset_above_band_gap_eV": 0.01, "onset_of_direct_absorption_at_10_per_μm_eV": 2.11, "direct_absorption_at_589_nm_per_μm": 9.8, "efficiency_of_an_ideal_solar_cell_0.5_μm_thick_by_direct_absorption_percent": 31.7}, "structure": {"cell": {"a": 9.73, "b": 3.651, "c": 7.341, "beta": 98.59}, "sites": [["Li", "4i", 0.0262, 0, 0.3661], ["Li", "4i", 0.3125, 0, 0.987], ["Li", "4i", 0.3255, 0, 0.3382], ["Li", "4i", 0.3942, 0, 0.7258], ["Co", "2a", 0, 0, 0], ["N", "2d", 0, 0.5, 0.5], ["N", "4i", 0.1587, 0, 0.1618]], "relaxed_in": "r²SCAN", "starting_structure": "a guess, made by putting other elements into another crystal's structure, and relaxing or resizing it with learned potentials"}, "ground_state": {"method": "r²SCAN", "program": "dft", "energy_above_hull_meV_per_atom": 0, "magnetic_order": "antiferromagnetic"}, "notes_on_the_results": {"notes": ["Every transition is moved up by 1.00 eV, which makes the least direct gap 1.48 eV, as in HSE06. That is also its band gap.", "The transition across r²SCAN's least direct gap is weak: its Kane energy 2|p|²/m is 0.50 eV, as a mean over polarisations. The first transition at that point whose mean Kane energy is 1 eV or more lies 1.17 eV higher.", "Some polarisation reaches 1 per μm at 1.48 eV, and at 1.87 eV all of them do, a spread of 0.38 eV. The first polarisation lies at 7° from b and the last at 32° from a, 83° apart.", "Up to 8 eV, the mean ε₂, smoothed by 0.1 eV, has peaks of 6.0 at 3.6 eV and 5.7 at 4.8 eV.", "Light of 589 nm lies above the direct gap, so the index there is the real part of a complex one, which we haven't tested and which can change fast with the wavelength. The mean index doesn't rise from 656 nm to 486, where it is 2.77 and 2.72, so it has no Abbe number.", "Sunlight (AM1.5G) offers 29.6 mA/cm² above the band gap of 1.48 eV, of which a film 500 nm thick on a mirror, with no reflection at its front, absorbs 29.1. With only the radiative loss of a perfect absorber with that gap, a film's efficiency would be 31.7%. That is as uncertain as the absorption near the edge.", "The shift exceeds the gap that it corrects, so the strength of the absorption near the edge is uncertain. Where that absorption is strong, the index is uncertain too, even at long wavelengths. In a magnet one shift for all transitions is crude, and those within an ion's own shell, which colour many such crystals, are missing.", "The remaining notes are on the crystal's structure and ground state.", "Without a U, the gap in r²SCAN of a compound with moments on an open d shell can be several times too narrow."]}, "run_times": {"this_property": ["HSE06 single point with band energies (24 atoms, 36 k-points, bands at 6 k-points, spin-polarised): 72 s on 16 vCPUs (Intel Xeon).", "r²SCAN single point with independent-particle optics (24 atoms, 150 k-points, 128 bands, k·p interpolation between the k-points, spin-polarised): 92 s on 16 vCPUs (Intel Xeon).", "r²SCAN single point with independent-particle optics (24 atoms, 150 k-points, 1 k-point for the optics, 38 empty bands, spin-polarised): 52 s on 16 vCPUs (Intel Xeon).", "Together these used 58 vCPU-minutes."]}}